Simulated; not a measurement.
{"formula": "Mg13Ga3", "space_group": "Amm2", "property": "orbital make-up of the electronic states", "method": {"name": "r²SCAN, with Löwdin's projections of the states", "program": "our DFT code", "known_error": "In our tests on 61 crystals, our DFT code and VASP agreed within 0.05 eV on a centre and 1 point on a share nine times in ten, but another choice of orbitals often changes a share by 10 to 60% of itself, and typically moves a centre by 0.1 eV, or by 0.3 for an early metal's d and 0.7 for a metal's p."}, "notes": ["Our DFT code projects the states on free atoms' orbitals, made orthogonal by Löwdin's method, and our own script averages over energy, so counts and shares are approximate.", "A shell's centre is the mean energy of the middle 80% of its filled states, over all its element's atoms, and its marks are the means around their 10% and 90% points. Its count includes its share of the bonds, so a formally empty shell has one too.", "Energies are from the Fermi level, and states are counted down to −17 eV. A shell may have gaps between its marks, so its centre is a mean and needn't be a level. Weight in a distant band can pull a mark far out, and the centre too.", "Densities of states are of both spins, and are converged to about 5%, except beside narrow peaks and in dips. Those at the Fermi level are averaged over about 0.1 eV, so beside a steep edge they take in its tail."], "caution": "Some of these results are doubtful; see the notes after them.", "structure": {"cell": {"a": 6.37, "b": 9.749, "c": 10.97}, "sites": [["Mg", "2a", 0, 0, 0], ["Mg", "2a", 0, 0, 0.4931], ["Mg", "2b", 0.5, 0, 0.0145], ["Mg", "4c", 0.2577, 0, 0.7638], ["Mg", "4d", 0, 0.2434, 0.3298], ["Mg", "4e", 0.5, 0.1937, 0.338], ["Mg", "8f", 0.2512, 0.2447, 0.5855], ["Ga", "2b", 0.5, 0, 0.5422], ["Ga", "4c", 0.2119, 0, 0.2298]], "relaxed_in": "r²SCAN", "starting_structure": "a calculated one from the Alexandria database"}, "values": {"filled_shells": {"Ga 4s": {"electrons_per_atom": 1.7, "centre_eV": -6.11, "lower_mark_eV": -8.6, "upper_mark_eV": -1.8}, "Ga 4p": {"electrons_per_atom": 3.4, "centre_eV": -2.72, "lower_mark_eV": -5.7, "upper_mark_eV": -0.7}}, "states_at_the_fermi_level_per_eV_per_atom": 0.35, "mean_states_per_eV_per_atom_in_ranges_from_the_fermi_level": {"−1.5 to 0 eV": 0.36, "−0.3 to 0 eV": 0.37, "0 to 0.3 eV": 0.37, "0 to 1.5 eV": 0.4}, "shares_at_the_fermi_level_percent": {"Ga 4p": 24, "Ga 4s": 4, "the rest": 71}, "states_at_the_fermi_level_per_eV_per_atom_of_its_element": {"Ga 4s": 0.08, "Ga 4p": 0.46}}, "ground_state": {"method": "r²SCAN", "program": "our DFT code", "energy_above_hull_meV_per_atom": 60, "magnetic_order": "none"}, "notes_on_the_results": {"notes": ["Within 1.5 eV of the Fermi level the density of states, per eV and atom and averaged over about 0.1 eV, is highest (0.46) at +1.30 eV. Within 1.5 eV of the Fermi level it is lowest (0.27) at −0.70 eV.", "The rest of the states lies in shells that aren't named, such as most elements' outer s, or in no orbital, as between the atoms. At the Fermi level it is so large that the named shells are a poor description. Most metals' empty p shells aren't projected on, so their neighbours' counts and shares take in part of that weight."]}, "run_times": {"this_property": ["Our DFT code, r²SCAN single point with density of states (16 atoms, 150 k-points, 891-point k-mesh for the density of states): 54 s on 16 vCPUs (AMD EPYC)."]}}